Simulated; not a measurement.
{"formula": "InAl3P4", "space_group": "P-43m", "property": "point defect", "of": {"defect": "Ni on In's site"}, "method": {"name": "r²SCAN supercell at one k-point, searched from several starting structures in PBEsol, corrected for its size, and set against HSE06's band edges, with the energies of the states that are stable or nearly so from a larger supercell of 96 atoms", "program": "VASP 6.6.1, with our DFT code for the band edges and the permittivity, and pydefect 0.10.1 for the correction", "known_error": "Twenty-nine levels of Ti to Cu, nearly all in tetrahedral semiconductors, were 0.2 eV from measured ones on average, but both in gaps of over 3.5 eV were 0.8 too high; formation energies were 0.5 eV off for Schottky and Frenkel pairs, nearly all in halides, and a like calculation of neutral oxygen vacancies was 0.8 eV off; those tests had no larger supercell."}, "notes": ["Where Ni has a partly filled d or f shell, its levels are less sure, since r²SCAN misplaces such a shell.", "The remaining notes are on the crystal's structure and ground state.", "The gap in r²SCAN is typically 20 to 30% too narrow, by our tests."], "caution": "Some of these results are doubtful; see the notes after them.", "values": {"host_band_gap_eV": 2.41, "stable_charges": null, "transition_levels": [{"charges": "+1/0", "above_valence_band_eV": null, "below_conduction_band_eV": null}, {"charges": "0/-1", "above_valence_band_eV": 1.1, "below_conduction_band_eV": 1.31}, {"charges": "-1/-2", "above_valence_band_eV": 2.07, "below_conduction_band_eV": 0.34}], "formation_energy_with_fermi_level_at_valence_band_top_eV": {"+1": null, "0": 1.96, "-1": 3.06, "-2": 5.13, "-3": 8.17}, "formation_energy_with_fermi_level_in_mid_gap_eV": 1.85, "growth_for_these_energies": {"favours_the_defect": "most", "chemical_potentials_from_elements_at_0_K_eV": {"Ni": -0.66, "In": -0.44}, "in_equilibrium_with": ["the phases into which the crystal would decompose, in its place", "solid AlP from the Materials Project", "solid Ni₅P₄ from the Materials Project", "solid NiP₂ from the Materials Project"]}, "unpaired_electrons": {"+1": 2, "0": 3, "-1": 2, "-2": 1}, "capture_of_a_carrier": {"charge_before": 0, "captures": "electron", "zero_phonon_line_eV": 1.31, "relaxation_energy_eV": 0.22, "mean_phonon_energy_meV": 38, "huang_rhys_factor": null, "classical_barrier_to_nonradiative_capture_eV": null, "emission_peak_if_radiative_eV": 1.09, "emission_width_at_300_K_eV": 0.27}}, "structure": {"cell": {"a": 5.58}, "sites": [["In", "1a", 0, 0, 0], ["Al", "3c", 0, 0.5, 0.5], ["P", "4e", 0.261, 0.261, 0.261]], "relaxed_in": "r²SCAN", "starting_structure": "an ordered model of a disordered alloy, made by putting other elements into a structure from the Materials Project or the Crystallography Open Database and relaxing it with the learned potential PET-OMat"}, "ground_state": {"method": "r²SCAN", "program": "our DFT code", "energy_above_hull_meV_per_atom": 12, "magnetic_order": "none"}, "notes_on_the_results": {"notes": ["Charges from +3 to −3 were calculated, in a supercell of 48 atoms whose images lie 9.7 Å apart. There, at one mean-value k-point, away from Γ, VASP relaxed 30 defect structures with PBEsol, and then, with r²SCAN, the best at each charge that the defect held. A relaxation stops, often at its first step in the second functional, once it is predicted to gain under 4 meV more in the first or 8 meV in the second, and that gain is counted. One that runs out of steps may have up to 50 meV left. The size correction (after Kumagai and Oba) uses a static permittivity of 10.2.", "Aligned by the mean electrostatic potential, HSE06's valence-band top lies 0.30 eV below r²SCAN's, and its conduction-band bottom 0.05 eV above r²SCAN's, whose gap is 2.06 eV with the supercell's settings. Unless it is said below, a deep level stays put while those edges move, so its depth changes by that edge's shift.", "With r²SCAN, VASP also relaxed the states that are stable or nearly so in a larger supercell, of 96 atoms whose images lie 13.7 Å apart, and corrected them likewise. That changed their energies by −0.07 eV at 0, +0.01 eV at −1 and −0.10 eV at −2. The results include those changes, while the structures, the relaxation that follows a capture and the energy of any state that wasn't run there are the first cell's. Counting from the valence-band top, the first cell alone gave (+1/0) at 0.07 eV; (0/−1) at 1.02 eV; (−1/−2) at 2.18 eV. Not all of that is settled. A still larger cell might move (−1/−2) by up to as much again, either way.", "Not every state passed its checks in the larger supercell: at a charge of +2, the spin lay on other atoms there, or was shared otherwise among them; at a charge of +1, a carrier that was held in the first cell didn't stay localised there. So that cell gives no settled energy at a charge of +2 or +1. Any figure for those charges is only rough, and takes its change from the nearest states that passed, as −0.07 eV at +2 and −0.07 eV at +1. That leaves the list of stable charges and the level (+1/0) unsettled.", "At a charge of −1, with two unpaired electrons and 79% of the atoms' spin on one Ni, it has 4 P at 2.28 to 2.31 Å, where In had 4 P at 2.52 Å. At a charge of −2, with one unpaired electron and 88% of the atoms' spin on one Ni, it has 4 P at 2.29 Å, where In had 4 P at 2.52 Å. At a charge of 0, with three unpaired electrons and 65% of the atoms' spin on one Ni, it has 4 P at 2.29 Å, where In had 4 P at 2.52 Å. At a charge of +1, with two unpaired electrons and 66% of the atoms' spin on one Ni, it has 4 P at 2.26 Å, where In had 4 P at 2.52 Å.", "These energies put the crystal 12 meV per atom above its competing phases of other formulas, which is within the functional's error, so it is taken as level with them, which narrows the chemical potentials' range or fixes them.", "At a charge of 0 the defect can capture an electron from the conduction-band bottom, which frees 1.31 eV. The atoms then move, by 1.5 amu^½ Å in mass-weighted distance, and give 0.22 eV to phonons, so the emission peaks at 1.09 eV. Of that relaxation, 0.05 eV is the correction for the cell's size, mostly for the ions' polarisation beyond it. The motion and its forces are only those within the cell. By the forces that set off that motion, the phonons' mean energy is 38 meV. That makes the band 0.21 eV wide at half its height in the cold, and 0.27 eV at 300 K. The classical barrier to capture and the Huang–Rhys factor are too sensitive to the small forces that were left on the initial structure to be given. Any error in HSE06's gap passes into these energies. Stiff modes rule the phonons' mean energy, so a Huang–Rhys factor made from it would be a lower bound. This isn't the light of a transition within Ni's own d or f shells, which wasn't calculated. In our tests in GaN, this method's emission peaks were 0.15 to 0.9 eV too low.", "This method gives each carrier all of its band edge's move from r²SCAN to HSE06, or none of it, though a carrier may really take a part. Carriers that several atoms near the defect share, or that spread widely only in the larger supercell, are given none, which may leave the calculated state too low at a charge of +3, +2, +1 and 0. So the energy at a charge of +3, +2 or +1 turns on that, and isn't settled. That leaves the same results unsettled.", "These numbers aren't settled, and are only for information. The charges that came out stable are +1, 0, −1 and −2. With the Fermi level at the valence-band top, the formation energy came out at 2.80 eV at a charge of +3, 2.13 eV at +2 and 1.89 eV at +1. Counted from the valence-band top, the runs put the level (+1/0) at 0.07 eV.", "The size correction reaches 2.0 eV in the first supercell, so the energy at a charge of −3 is less sure. Only the nearest neighbours are listed, so longer bonds may be left out. HSE06 often makes so wide a gap too narrow, by a few tenths of an eV or, in the widest, by over 2 eV, so levels may lie further from one edge or both than is given, and one just inside the true gap may be missed. The edges' error also passes into the formation energies of charged states, and of those with a shallow or localised carrier."]}, "run_times": {"this_property": ["Our DFT code, r²SCAN single point (8 atoms, 54 k-points): 6 s on 4 vCPUs (AMD EPYC).", "Our DFT code, HSE06 single point (8 atoms, 54 k-points): 10 s on 16 vCPUs (AMD EPYC).", "Our DFT code, r²SCAN single point with band energies (8 atoms, 108 k-points, bands at 4 k-points): 5 s on 4 vCPUs (AMD EPYC).", "Our DFT code, r²SCAN DFPT Γ-point phonons, permittivity and Born charges with their ground state (8 atoms, 5×5×5 k-mesh, 5×5×5 k-mesh for the density and further k-points of its own for the field's response): 13 s on 16 vCPUs (AMD EPYC).", "pydefect, finite-size charge corrections, 39 runs: 2 to 3 s each on 4 vCPUs, summing to 81 s.", "Its runs, timed or not, include those on the perfect crystal, and any on an element, but not those behind its hull of competing phases."]}}